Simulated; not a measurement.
{"formula": "Mg3MnS4", "space_group": "P2/c", "property": "orbital make-up of the electronic states", "method": {"name": "r²SCAN, with Löwdin's projections of the states", "program": "our DFT code", "known_error": "In our tests on 61 crystals, our DFT code and VASP agreed within 0.05 eV on a centre and 1 point on a share nine times in ten, but another choice of orbitals often changes a share by 10 to 60% of itself, and typically moves a centre by 0.1 eV, or by 0.3 for an early metal's d and 0.7 for a metal's p."}, "notes": ["Our DFT code projects the states on free atoms' orbitals, made orthogonal by Löwdin's method, and our own script averages over energy, so counts and shares are approximate.", "A shell's centre is the mean energy of the middle 80% of its filled states, over all its element's atoms, and its marks are the means around their 10% and 90% points. Its count includes its share of the bonds, so a formally empty shell has one too.", "Energies are from the valence-band top, and states are counted down to −12 eV, or −17 for S 3p. A shell may have gaps between its marks, so its centre is a mean and needn't be a level. Weight in a distant band can pull a mark far out, and the centre too.", "The shares of the highest filled and the lowest empty state are means over any states that are degenerate with them. Those within 0.3 eV can differ, since a flatter band nearby can outweigh that state.", "The rest of the states lies in shells that aren't named, such as most elements' outer s, or in no orbital, as between the atoms. Most metals' empty p shells aren't projected on, so their neighbours' counts and shares take in part of that weight.", "The remaining notes are on the crystal's structure and ground state.", "r²SCAN can choose the wrong magnetic order, or give one to a crystal that really has none."], "caution": "The crystal's structure or ground state is in some doubt; see the notes after the results.", "values": {"filled_shells": {"Mn 3d": {"electrons_per_atom": 5.3, "centre_eV": -2.53, "lower_mark_eV": -4.1, "upper_mark_eV": -0.6}, "S 3p": {"electrons_per_atom": 5.4, "centre_eV": -2.79, "lower_mark_eV": -4.8, "upper_mark_eV": -1.0}}, "shares_within_0.3_eV_of_the_valence_band_top_percent": {"S 3p": 63, "Mn 3d": 32, "the rest": 5}, "shares_within_0.3_eV_of_the_conduction_band_bottom_percent": {"Mn 3d": 81, "S 3p": 3, "the rest": 17}, "shares_of_the_highest_filled_state_percent": {"S 3p": 67, "Mn 3d": 29, "the rest": 4}, "shares_of_the_lowest_empty_state_percent": {"Mn 3d": 75, "S 3p": 2, "the rest": 23}}, "structure": {"cell": {"a": 6.371, "b": 7.359, "c": 6.372, "beta": 109.46}, "sites": [["Mg", "2e", 0, 0.1249, 0.25], ["Mg", "2e", 0, 0.6254, 0.25], ["Mg", "2f", 0.5, 0.3746, 0.25], ["Mn", "2f", 0.5, 0.8741, 0.25], ["S", "4g", 0.2502, 0.3751, 0.4999], ["S", "4g", 0.2503, 0.1247, 0.0001]], "relaxed_in": "r²SCAN", "starting_structure": "a calculated one from the Alexandria database"}, "ground_state": {"method": "r²SCAN", "program": "our DFT code", "energy_above_hull_meV_per_atom": 19, "magnetic_order": "antiferromagnetic"}, "notes_on_the_results": {"notes": ["The remaining notes are on the crystal's structure and ground state.", "Without a U, the gap in r²SCAN of a compound with moments on an open d shell can be several times too narrow."]}, "run_times": {"this_property": ["Our DFT code, r²SCAN single point with density of states (32 atoms, 36 k-points, 324-point k-mesh for the density of states, spin-polarised): 2.2 min on 16 vCPUs (AMD EPYC)."]}}